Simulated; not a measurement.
{"formula": "Cr2(SO4)3", "space_group": "R-3", "property": "relaxed structure and ground state", "method": {"name": "BEEF-vdW", "program": "VASP 6.6.1", "in_general": "The crystal is relaxed with density functional theory in VASP, a plane-wave PAW code, using BEEF-vdW, a nonlocal van der Waals functional that was trained on molecules, solids and surfaces, with spin. DFT starts from a learned potential's guess (PET-MAD or PET-OMat) where that lies near the starting structure, and from the starting structure too where the guess goes far. A few collinear magnetic orders are tried wherever a moment survives, and the relaxation keeps the starting symmetry unless such an order lowers it. All this is at 0 K, for perfectly ordered crystals, without zero-point energy, spin–orbit coupling or a Hubbard U. VASP gives the energies, forces and stresses, and our own optimiser moves the atoms and the cell, with the stress corrected for the finite cutoff."}, "structure": {"cell": {"a": 8.239, "c": 22.308}, "sites": [["Cr", "6c", 0, 0, 0.1441], ["Cr", "6c", 0, 0, 0.348], ["S", "18f", 0.0016, 0.2909, 0.7496], ["O", "18f", 0.0089, 0.801, 0.1924], ["O", "18f", 0.0374, 0.2077, 0.0888], ["O", "18f", 0.085, 0.2274, 0.702], ["O", "18f", 0.0863, 0.2287, 0.4008]], "relaxed_in": "BEEF-vdW", "starting_structure": "a measured one from the Crystallography Open Database", "before_relaxation": {"space_group": "R-3", "cell": {"a": 8.124, "c": 21.944}, "sites": [["Cr", "6c", 0, 0, 0.1439], ["Cr", "6c", 0, 0, 0.3492], ["S", "18f", 0.0023, 0.2908, 0.7493], ["O", "18f", 0.0073, 0.8036, 0.1927], ["O", "18f", 0.0349, 0.2049, 0.0891], ["O", "18f", 0.0824, 0.2252, 0.7009], ["O", "18f", 0.0849, 0.2271, 0.4008]]}}, "values": {"volume_Å3_per_atom": 12.86, "density_g_per_cm3": 2.98, "formation_energy_eV_per_atom": -1.466, "band_gap_eV": 1.9, "least_direct_gap_eV": 1.93, "magnetic_order": "antiferromagnetic", "net_spin_moment_μB_per_formula_unit": 0.0, "largest_atomic_spin_moment_μB": 2.45}, "measured": ["Measured at an unlisted temperature: a = 8.124 Å and c = 21.944 Å (Zeitschrift für Kristallographie 204, 57, 1993; COD 9011500). The relaxed volume is 4.6% larger. In the measured cell, the relaxed fractional coordinates put every atom within 0.04 Å of its measured place."], "notes_on_the_results": {"notes": ["Relaxed Cr₂(SO₄)₃: space group R-3, 34 atoms in the primitive cell, 12.86 Å³ per atom, 2.98 g/cm³", "Neighbours: Cr1 and Cr2 have 6 O at 1.98 to 2.03 Å [CrO₆ octahedron, angles 84 to 97°]. S has 4 O (3 at 1.48 and 1 at 1.49 Å). O1, O2, O3 and O4 have 1 S at 1.48 to 1.49 Å and 1 Cr at 1.98 to 2.03 Å (S–O–Cr 136 to 151°).", "Formation energy: −1.466 eV per atom, from antiferromagnetic bcc Cr (space group Im-3m), orthorhombic S₈ (space group Fddd) and O₂ molecules.", "Magnetism: antiferromagnetic, with no net moment. Spins are opposed in all of the Cr1–Cr2 pairs at 4.55 Å and in all of the Cr2–Cr2 pairs at 4.80 Å. The spins form alternating (012) layers, 2.5 to 3.6 Å apart. The moments within atomic spheres, whose radii are about 0.4 of each atom's shortest bond and so grow with it, are Cr1 ±2.43, Cr2 ±2.45 μB.", "This is the lowest state found from 14 collinear starts. On the structure relaxed from parallel spins, rougher runs with fewer k-points give the states these energies in meV per Cr, by the share of pairs that are opposed: this order (all of Cr1–Cr2 at 4.55 Å, all of Cr2–Cr2 at 4.80 Å and all of Cr1–Cr1 at 4.86 Å), −2.2; all of Cr1–Cr2 at 4.55 Å, 2/3 of Cr2–Cr2 at 4.80 Å and 2/3 of Cr1–Cr1 at 4.86 Å, −0.7; all of Cr1–Cr2 at 4.55 Å, 2/3 of Cr2–Cr2 at 4.80 Å and 1/3 of Cr1–Cr1 at 4.86 Å, 0.0; parallel, 0. With the full k-points, and relaxed only where that promised a gain, this state lies 2.1 meV per Cr below parallel spins. Relaxing this order promised next to no gain, so its structure is the one to which the parallel start relaxed. The list leaves out further states, from +0.5 up.", "Band gap (BEEF-vdW): 1.90 eV, indirect, from the zone-boundary point k = (0.5, 0, 0.5) to the zone-boundary point k = (0, 0.5, 1). The least direct gap is 1.93 eV, at a point near k = (0, 0.28, 0.41). Here k is in the reciprocal axes of the conventional cell."]}, "run_times": {"this_calculation": ["The learned potential PET-OMat, first guess at the structure, which DFT may not use (34 atoms): 10 s on 4 vCPUs (AMD EPYC).", "VASP, BEEF-vdW single point, 18 runs: from 66 s (34 atoms, 16 k-points, spin-polarised, light settings) to 23 min (68 atoms, 16 k-points, spin-polarised, light settings) on 32 vCPUs, summing to 2.3 h.", "The learned potential PET-OMat, finite-difference Hessian to precondition DFT's relaxation (34 atoms): 11 s on 4 vCPUs (AMD EPYC).", "VASP, BEEF-vdW relaxation (34 atoms, 16 k-points, spin-polarised, 4 steps): 11 min on 32 vCPUs (AMD EPYC).", "VASP, BEEF-vdW single point with band energies (34 atoms, 4×4×4 k-mesh, bands at 118 k-points, spin-polarised): 35 min on 32 vCPUs (AMD EPYC).", "Together these used 98 vCPU-hours."]}}